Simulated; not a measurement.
{"formula": "Sr4Nb2O9", "space_group": "P6_3/m", "property": "core-level binding energy in X-ray photoemission", "of": {"line": "O 1s"}, "method": {"name": "HSE06 without the valence electrons' spin–orbit coupling, with a core electron taken out of one atom in a supercell of 120 atoms, and the valence electrons relaxed (ΔSCF)", "program": "dft", "known_error": "In our tests without moments, this calculation in HSE06 missed 25 measured lines of B to Ti by 0.45 eV on average, mostly on the low side."}, "notes": ["The hole leaves the supercell charged. The DFT code adds 0.44 eV for its periodic images, with the electrons' permittivity of 3.3 to 3.7 that it gives in r²SCAN.", "Counted from the valence band's top, an energy tells as much of that top as of the atom's charge, and a spectrum that is counted from the Fermi level would lie higher.", "The sites of O are numbered as the structure lists them, and a value without a site is the mean over its atoms.", "The energies are the calculation's own, with no measured line to set their scale. In the supercell, the DFT code's search for a lower state of the electrons was off. Satellites, vibrations and surfaces are left out.", "The remaining notes are on the crystal's structure and ground state.", "In a wide-gap oxide of Ti, V, Nb, Ta, Mo or W, the gap in r²SCAN is typically 0 to 15% below the measured edge of absorption, by our tests."], "values": {"binding_energy_from_the_valence_band_top_eV": 526.26, "binding_energy_from_the_valence_band_top_by_site_eV": {"O1": 526.1, "O2": 526.35}, "counted_from": "the valence band's top"}, "structure": {"cell": {"a": 5.883, "c": 15.692}, "sites": [["Sr", "2a", 0, 0, 0.25], ["Sr", "2b", 0, 0, 0], ["Sr", "4f", "1/3", "2/3", 0.1389], ["Nb", "4f", "1/3", "2/3", 0.6542], ["O", "6h", 0.448, 0.0374, 0.25], ["O", "12i", 0.0826, 0.3501, 0.6032]], "relaxed_in": "r²SCAN", "starting_structure": "a calculated one from the Materials Project"}, "ground_state": {"method": "r²SCAN", "program": "dft", "energy_above_hull_meV_per_atom": 0, "magnetic_order": "none"}, "notes_on_the_results": {"notes": ["The same calculation in plain r²SCAN gives a mean of 527.69 eV. Part of that difference is the core's own, and alike in all of the element's crystals.", "The remaining notes are on the crystal's structure and ground state.", "The crystal's relaxation began in space group P-1 with 30 atoms in the primitive cell, and ended within 0.03 Å of the higher symmetry of space group P6_3/m."]}, "run_times": {"this_property": ["HSE06 single point (30 atoms, 16 k-points): 27 s on 16 vCPUs (AMD EPYC).", "r²SCAN DFPT permittivity and Born charges with their ground state (30 atoms, 24 k-points, further k-points of its own for the field's response): 42 s on 16 vCPUs (AMD EPYC).", "pydefect, image-charge correction: 1 s on 4 vCPUs (Intel Xeon).", "HSE06 ΔSCF core-level binding energy from a ground state and a spin-polarised core-hole run, 2 runs (120 atoms, 4 k-points): 75 to 80 min each on 32 vCPUs (Intel Xeon).", "r²SCAN single point (30 atoms, 16 k-points): 18 s on 4 vCPUs (AMD EPYC).", "r²SCAN ΔSCF core-level binding energy from a ground state and a spin-polarised core-hole run, 2 runs (120 atoms, 4 k-points): 2.3 to 4.5 min each on 16 vCPUs (AMD EPYC).", "Together these used 85 vCPU-hours."]}}